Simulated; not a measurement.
{"formula": "LiPb2Br4Cl", "space_group": "C2/m", "property": "refractive index and optical absorption", "method": {"name": "r²SCAN+rVV10 by independent particles, moved to HSE06's gap, without excitons, local fields, phonons or spin–orbit coupling", "program": "dft", "known_error": "In our tests on 54 crystals with direct gaps over 1.2 eV, it missed the refractive index measured below the gap by 3% on average, while Abbe numbers were about a quarter too high, and absorption near the edge was often only half the measured."}, "notes": ["If p, d or f levels of Pb form a band edge, spin–orbit coupling mixes them, which can shrink the spread between polarisations.", "The onsets share the error of HSE06's gap. In our tests on ten halides of Tl or Pb, HSE06 without spin–orbit coupling missed the measured gap by 0.3 eV on average, either way.", "In our tests on five halides of Tl or Pb, HSE06's gap with the coupling was 0.4 to 1.0 eV narrower than the measured one.", "Coordinates of k are in the reciprocal axes of the conventional cell.", "The remaining notes are on the crystal's structure and ground state.", "Without spin–orbit coupling, the gap in r²SCAN+rVV10 of a halide of Tl or Pb is typically about 10% too narrow.", "With spin–orbit coupling a gap in r²SCAN+rVV10 is usually too narrow, so it needn't be nearer the real one than the gap without."], "caution": "Some of these results are doubtful; see the notes after them.", "values": {"refractive_index_at_long_wavelengths": 2.26, "electronic_permittivity": 5.12, "refractive_index_at_589_nm": 2.37, "refractive_index_at_589_nm_by_polarisation": {"at 4° from a": 2.35, "nearly perpendicular to the ab plane": 2.36, "along b": 2.4}, "birefringence_at_long_wavelengths": 0.044, "birefringence_at_589_nm": 0.05, "abbe_number": 17, "onset_of_direct_absorption_at_1_per_μm_eV": 4.03, "onset_above_band_gap_eV": 0.31, "onset_of_direct_absorption_at_10_per_μm_eV": 4.47, "direct_absorption_at_589_nm_per_μm": 0, "efficiency_of_an_ideal_solar_cell_0.5_μm_thick_by_direct_absorption_percent": 0.0}, "structure": {"cell": {"a": 12.785, "b": 4.127, "c": 8.865, "beta": 114.58}, "sites": [["Li", "2a", 0, 0, 0], ["Pb", "4i", 0.1774, 0, 0.7063], ["Br", "4i", 0.1584, 0, 0.3138], ["Br", "4i", 0.3792, 0, 0.0606], ["Cl", "2d", 0, 0.5, 0.5]], "relaxed_in": "r²SCAN+rVV10", "starting_structure": "a calculated one from the Alexandria database"}, "ground_state": {"method": "r²SCAN+rVV10", "program": "dft", "energy_above_hull_meV_per_atom": 24, "magnetic_order": "none"}, "notes_on_the_results": {"notes": ["Every transition is moved up by 0.47 eV, which makes the least direct gap 3.92 eV, as in HSE06. The band gap in HSE06 is 3.73 eV, and without phonons nothing is absorbed between the two.", "The transition across r²SCAN+rVV10's least direct gap, at the zone-boundary point k = (1, 0, 0), is allowed: its Kane energy 2|p|²/m is 2.29 eV, as a mean over polarisations.", "Some polarisation reaches 1 per μm at 3.93 eV, and at 4.36 eV all of them do, a spread of 0.42 eV. The first polarisation lies at 13° from a and the last along b, 90° apart.", "Up to 11 eV, the mean ε₂, smoothed by 0.1 eV, has a peak of 14 at 5.6 eV.", "Spin–orbit coupling, which is left out, narrows the least direct gap by 0.61 eV, and may move the onsets by as much. A solar cell's efficiency could be far from this one."]}, "run_times": {"this_property": ["HSE06 single point with band energies (8 atoms, 30 k-points, bands at 6 k-points): 10 s on 16 vCPUs (Intel Xeon).", "r²SCAN+rVV10 single point with independent-particle optics (8 atoms, 108 k-points, 72 bands, k·p interpolation between the k-points): 45 s on 4 vCPUs (Intel Xeon).", "r²SCAN+rVV10 single point with independent-particle optics (8 atoms, 108 k-points, 1 k-point for the optics, 18 empty bands): 23 s on 4 vCPUs (Intel Xeon).", "Together these used 7.2 vCPU-minutes."]}}